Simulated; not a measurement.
{"formula": "Ca4Co3C5", "space_group": "P-1", "property": "electric field gradients and quadrupole couplings", "method": {"name": "r²SCAN", "program": "dft", "known_error": "In our tests on 74 crystals, none a known magnet or with a U, 83 quadrupole couplings lay typically 10% from the measured ones, but small ones can be far off, and in four salts with nearly degenerate d orbitals Fe's Mössbauer splittings were mostly 1.6 to 3 times too large."}, "notes": ["The gradients are for atoms at rest. Vzz is the tensor's principal value of largest size. A coupling is the size of eQVzz/h, for the isotope's tabulated quadrupole moment Q (Stone, IAEA, INDC(NDS)-0833, 2021). A site's number counts its element's sites in the structure's order.", "The gradients are those of the magnetic state, whose order, uneven filling of the orbitals or slight distortion can give a site a gradient or an asymmetry that the structure's symmetry forbids. Where it makes a site's atoms differ, the largest is given. An NQR line leaves out the hyperfine field of that order, which would split it.", "The remaining notes are on the crystal's structure and ground state.", "r²SCAN puts the magnetic metals Cr, Fe and Co too low in energy beside many of their compounds, so one that has been made can seem unstable, most of all where that element is among its competing phases.", "In an intermetallic compound, boride, carbide or silicide of a transition metal, the gap in r²SCAN can be too wide as well as too narrow.", "r²SCAN can choose the wrong magnetic order, or give one to a crystal that really has none."], "caution": "The crystal's structure or ground state is in some doubt; see the notes after the results.", "structure": {"cell": {"a": 3.724, "b": 5.867, "c": 9.431, "alpha": 97.84, "beta": 99.41, "gamma": 108.14}, "sites": [["Ca", "2i", 0.3122, 0.1978, 0.4026], ["Ca", "2i", 0.442, 0.6788, 0.165], ["Co", "1a", 0, 0, 0], ["Co", "2i", 0.2533, 0.7559, 0.8389], ["C", "1d", 0.5, 0, 0], ["C", "2i", 0.0664, 0.7339, 0.3878], ["C", "2i", 0.0773, 0.4856, 0.6916]], "relaxed_in": "r²SCAN", "starting_structure": "a calculated one, made by putting other elements into a structure from the Materials Project or the Crystallography Open Database and relaxing it with the learned potential PET-OMat"}, "values": {"sites": {"Ca1": {"Vzz_1e21_V_per_m2": 2.59, "asymmetry": 0.48, "isotope": "43Ca", "quadrupole_coupling_size_MHz": 2.56, "highest_NQR_line_MHz": 0.535}, "Ca2": {"Vzz_1e21_V_per_m2": -3.47, "asymmetry": 0.45, "isotope": "43Ca", "quadrupole_coupling_size_MHz": 3.43, "highest_NQR_line_MHz": 0.719}, "Co1": {"Vzz_1e21_V_per_m2": -7.0, "asymmetry": 0.59, "Vzz_axis": "towards a neighbouring C", "isotope": "59Co", "quadrupole_coupling_size_MHz": 71.1, "highest_NQR_line_MHz": 14.7}, "Co2": {"Vzz_1e21_V_per_m2": -12.9, "asymmetry": 0.38, "Vzz_axis": "towards a neighbouring C", "isotope": "59Co", "quadrupole_coupling_size_MHz": 131, "highest_NQR_line_MHz": 27.6}, "C1": {"Vzz_1e21_V_per_m2": 2.98, "asymmetry": 0.43}, "C2": {"Vzz_1e21_V_per_m2": -4.36, "asymmetry": 0.11}, "C3": {"Vzz_1e21_V_per_m2": -5.36, "asymmetry": 0.03}}}, "ground_state": {"method": "r²SCAN", "program": "dft", "energy_above_hull_meV_per_atom": 60, "magnetic_order": "antiferromagnetic"}, "notes_on_the_results": {"notes": ["By Löwdin's projections, Co1's d orbitals hold 7.68 electrons, and dxy + dx²−y² − (dxz + dyz)/2 − dz² is +0.39, with z along the axis of Vzz; Co2's d orbitals hold 7.79 electrons, and dxy + dx²−y² − (dxz + dyz)/2 − dz² is +0.24, with z along the axis of Vzz. These counts move charge from anions to cations, so they compare only between sites with like neighbours, and to about 0.03 electron. A positive imbalance makes Vzz more positive, but uneven p orbitals, which aren't counted, often outweigh it.", "The remaining notes are on the crystal's structure and ground state.", "The crystal's relaxation began in space group C2/m with 12 atoms in the primitive cell, and didn't keep that symmetry.", "Against the structure on which the magnetic orders were first compared, the lowest one's relaxation strains the crystal by up to 2.3% and shifts atoms by up to 0.17 Å."]}, "run_times": {"this_property": ["r²SCAN single point with electric field gradients (24 atoms, 120 k-points, spin-polarised): 49 s on 16 vCPUs (AMD EPYC).", "r²SCAN single point (24 atoms, 120 k-points, spin-polarised): 63 s on 16 vCPUs (AMD EPYC).", "Together these used 30 vCPU-minutes."]}}